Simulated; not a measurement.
{"material": "amorphous Dy₀.₈Be₀.₂O₁.₄ on 4H-SiC", "family": "amorphous insulators on GaN and silicon carbide", "design": {"channel": "4H-SiC", "host": "Dy", "guest": "Be", "share": 0.2, "nitrogen": 0}, "what": "one cell of amorphous Dy₀.₈Be₀.₂O₁.₄", "formula": "Be9Dy36O63", "method": "Quenched from the melt with the learned potential PET-MAD, which also gave the vibrations, and relaxed with its cell in r²SCAN (our DFT code). The gap with vibrations is from one snapshot, so its difference from the gap at rest is noisy. A gap is at Γ. It passes over one filled level for every 20 anions, and up to as many empty ones that are spread over fewer than ten atoms. The optical permittivity is from r²SCAN in VASP.", "check_against_measurements": {"summary": "Barriers for holes were compared with 18 photoemission values from three groups, mostly of simple oxides on GaN. A change of insulator within one group's values was 0.63 eV off, against 1.03 eV for predicting no change, but among the metal oxides alone it was hardly better than predicting no change. Barriers for electrons failed the same check (1.6 eV off, no better than no change), and oxynitrides, the interface's own dipole and the other properties are unchecked.", "properties": {"barrier for holes": {"bar": "missed, with an error in a change of 0.63 eV, where 0.5 was allowed and predicting no change gives 1.03", "least_change_taken_as_resolved": "0.65 eV"}}, "failed": {"barrier for electrons": "an error in a change of 1.63 eV, against a bar of 0.50 and 1.60 for predicting no change"}}, "known_limit": "Against 12 measured cases on GaN and SiC, ten of this method's conduction edges were within about 0.8 eV, as often high as low. MgO's was about 3 eV too low, and that of an oxide of Al and Ti 1.5 eV too high. So a change in the barrier for electrons between insulators was no better than predicting none. Where our DFT code holds a lanthanide's 4f shell in the core, it uses pslibrary's PAW files with an added f projector. That projector was set by agreement with VASP, so a repeat in VASP isn't wholly independent.", "caveats": ["The learned potential treated Dy as Y. DFT has Dy with its 4f shell in the core, so the edges leave out any 4f levels.", "By our own rule, a cell is partly crystallised if its cations' strongest Bragg peak is over half a perfect crystal's. Glassy ones have 0.15 to 0.4 of it, and some lie between.", "The hybrid's gaps of these glasses can miss those of real films by about 2 eV either way. Silica's is 9.9 eV against a measured 8.9 (Afanas'ev and Stesmans, 2000), and MgO's barriers on GaN are 2.3 eV for holes and 0.1 for electrons, against a measured 1.2 and 2.8 (Supardan and colleagues, 2019)."], "quench_ps": 14.7, "partly_crystallised": false, "density_g_cm3": 7.815, "optical_permittivity_zz": 3.698, "gap_ev": {"r2scan": 4.172, "hse06": 5.134, "dielectric_dependent_pbe0": 6.047, "dielectric_dependent_pbe0_with_vibrations": 5.64}, "cations": {"Be": {"anions_around": 3.556, "median_bond_angstrom": 1.609}, "Dy": {"anions_around": 6.444, "median_bond_angstrom": 2.281}}, "largest_force_left_ev_angstrom": 0.037, "structure_from_learned_potential": {"lattice_angstrom": [[11.423, 0.0, 0.0], [0.0, 11.423, 0.0], [0.0, 0.0, 11.423]], "sites_fractional": [["O", 0.9287, 0.2479, 0.5219], ["Be", 0.1705, 0.0565, 0.5664], ["O", 0.7156, 0.489, 0.6224], ["O", 0.5934, 0.9379, 0.4594], ["Dy", 0.3743, 0.6938, 0.9257], ["Be", 0.6234, 0.5539, 0.5159], ["O", 0.2813, 0.6913, 0.1299], ["Dy", 0.6061, 0.869, 0.6584], ["Be", 0.0714, 0.6621, 0.6659], ["O", 0.3989, 0.1331, 0.3766], ["O", 0.0419, 0.0521, 0.0292], ["Dy", 0.8323, 0.6568, 0.5345], ["Dy", 0.1815, 0.1956, 0.0649], ["O", 0.1772, 0.9611, 0.4696], ["O", 0.7861, 0.2217, 0.7564], ["O", 0.9161, 0.0089, 0.4569], ["Dy", 0.9611, 0.4404, 0.1407], ["Dy", 0.7851, 0.3572, 0.4474], ["O", 0.4932, 0.4999, 0.5074], ["O", 0.7291, 0.8116, 0.9519], ["O", 0.6732, 0.8382, 0.21], ["O", 0.4551, 0.5253, 0.0119], ["O", 0.4287, 0.5589, 0.7715], ["O", 0.1642, 0.1687, 0.8711], ["O", 0.0792, 0.9692, 0.2481], ["Dy", 0.2849, 0.1916, 0.7247], ["Dy", 0.8431, 0.0978, 0.6201], ["O", 0.3451, 0.1094, 0.1324], ["O", 0.7419, 0.5729, 0.87], ["O", 0.9832, 0.348, 0.7772], ["O", 0.4247, 0.8601, 0.5933], ["O", 0.2, 0.6842, 0.7197], ["O", 0.0084, 0.598, 0.7664], ["Dy", 0.4851, 0.2143, 0.2225], ["Dy", 0.0556, 0.3603, 0.5995], ["Dy", 0.9423, 0.1824, 0.892], ["Dy", 0.0905, 0.7341, 0.0891], ["O", 0.9611, 0.0394, 0.7664], ["O", 0.9181, 0.8635, 0.1129], ["O", 0.6284, 0.092, 0.1945], ["Dy", 0.423, 0.9529, 0.0521], ["O", 0.7746, 0.7532, 0.6962], ["Dy", 0.6546, 0.4853, 0.0203], ["Dy", 0.7961, 0.4057, 0.788], ["O", 0.1839, 0.6009, 0.9423], ["O", 0.4198, 0.2812, 0.5708], ["O", 0.4357, 0.1983, 0.8339], ["O", 0.9358, 0.6174, 0.0647], ["Dy", 0.9821, 0.1555, 0.3459], ["Be", 0.3772, 0.7466, 0.2025], ["O", 0.5768, 0.9788, 0.9439], ["Dy", 0.3259, 0.5373, 0.6116], ["Dy", 0.2989, 0.4955, 0.1351], ["Be", 0.9837, 0.9867, 0.1439], ["O", 0.5344, 0.7748, 0.8179], ["O", 0.1688, 0.1914, 0.5516], ["Dy", 0.6104, 0.6136, 0.7414], ["Dy", 0.2788, 0.2883, 0.4102], ["O", 0.585, 0.3178, 0.4122], ["Dy", 0.7432, 0.9607, 0.0645], ["O", 0.2879, 0.6827, 0.4745], ["O", 0.3845, 0.3864, 0.2719], ["Dy", 0.2467, 0.8297, 0.6008], ["Dy", 0.7413, 0.9738, 0.3481], ["O", 0.7291, 0.1481, 0.4536], ["O", 0.0543, 0.7869, 0.8946], ["O", 0.1286, 0.4898, 0.2277], ["Dy", 0.0165, 0.8604, 0.4002], ["Dy", 0.5504, 0.1284, 0.5069], ["O", 0.8139, 0.3762, 0.0176], ["O", 0.6048, 0.6897, 0.55], ["Be", 0.5018, 0.3657, 0.5064], ["O", 0.639, 0.0556, 0.6739], ["O", 0.6703, 0.6113, 0.1624], ["O", 0.0394, 0.723, 0.5497], ["Dy", 0.8677, 0.7196, 0.871], ["Be", 0.5947, 0.8296, 0.9316], ["Dy", 0.4766, 0.7857, 0.4225], ["Be", 0.5869, 0.7294, 0.1625], ["Dy", 0.4206, 0.3901, 0.872], ["Dy", 0.1246, 0.4249, 0.8829], ["O", 0.7735, 0.1305, 0.9782], ["O", 0.2452, 0.3884, 0.7381], ["O", 0.4785, 0.6723, 0.2599], ["Dy", 0.763, 0.2302, 0.1426], ["Dy", 0.2593, 0.0184, 0.2972], ["O", 0.2013, 0.4415, 0.4976], ["O", 0.6113, 0.3673, 0.8612], ["Dy", 0.8294, 0.7174, 0.2096], ["O", 0.8779, 0.3196, 0.2775], ["O", 0.9542, 0.4968, 0.4925], ["O", 0.8717, 0.0702, 0.2085], ["O", 0.2751, 0.3596, 0.0027], ["Be", 0.1176, 0.6724, 0.8422], ["Dy", 0.1222, 0.9699, 0.8627], ["O", 0.5111, 0.776, 0.0484], ["O", 0.0282, 0.7099, 0.2789], ["O", 0.0402, 0.3188, 0.0251], ["Dy", 0.1134, 0.5828, 0.3967], ["O", 0.3768, 0.8744, 0.2497], ["O", 0.6098, 0.3529, 0.1626], ["Dy", 0.5595, 0.4936, 0.2923], ["Dy", 0.6234, 0.1531, 0.8446], ["O", 0.2882, 0.8791, 0.9443], ["O", 0.2143, 0.0074, 0.6866], ["O", 0.8306, 0.7911, 0.3949], ["O", 0.7097, 0.5393, 0.4049], ["O", 0.1609, 0.1998, 0.2818]]}, "structure_after_r2scan": {"lattice_angstrom": [[11.543, 0.048, -0.054], [0.048, 11.402, 0.431], [-0.054, 0.431, 11.219]], "sites_fractional": [["O", 0.9336, 0.2429, 0.5263], ["Be", 0.1801, 0.0454, 0.57], ["O", 0.7308, 0.4965, 0.6165], ["O", 0.6237, 0.9496, 0.4583], ["Dy", 0.364, 0.6953, 0.9182], ["Be", 0.646, 0.5628, 0.5095], ["O", 0.2806, 0.6891, 0.1351], ["Dy", 0.6161, 0.8681, 0.6561], ["Be", 0.0736, 0.6827, 0.6841], ["O", 0.4122, 0.1307, 0.3665], ["O", 0.0291, 0.0429, 0.0211], ["Dy", 0.8409, 0.6714, 0.5592], ["Dy", 0.1693, 0.1813, 0.0639], ["O", 0.1822, 0.9542, 0.4727], ["O", 0.7828, 0.2265, 0.7451], ["O", 0.9286, 0.011, 0.4575], ["Dy", 0.9564, 0.4431, 0.1301], ["Dy", 0.7987, 0.371, 0.4529], ["O", 0.514, 0.5073, 0.5255], ["O", 0.7216, 0.8097, 0.9625], ["O", 0.6481, 0.827, 0.2264], ["O", 0.4455, 0.5237, 0.0072], ["O", 0.3978, 0.5636, 0.761], ["O", 0.1669, 0.1563, 0.8685], ["O", 0.0948, 0.9552, 0.2342], ["Dy", 0.2925, 0.1784, 0.7299], ["Dy", 0.8424, 0.0905, 0.6176], ["O", 0.3407, 0.1008, 0.1242], ["O", 0.7363, 0.5829, 0.8513], ["O", 0.9821, 0.349, 0.7781], ["O", 0.4428, 0.8482, 0.562], ["O", 0.1824, 0.7312, 0.752], ["O", 0.0101, 0.606, 0.7838], ["Dy", 0.4758, 0.2117, 0.1965], ["Dy", 0.0633, 0.3425, 0.6041], ["Dy", 0.9375, 0.1751, 0.8886], ["Dy", 0.0872, 0.7131, 0.1119], ["O", 0.9648, 0.0436, 0.7619], ["O", 0.8796, 0.8863, 0.1616], ["O", 0.6297, 0.094, 0.1911], ["Dy", 0.4161, 0.9484, 0.0421], ["O", 0.7969, 0.7951, 0.6943], ["Dy", 0.6476, 0.4956, 0.0097], ["Dy", 0.7986, 0.4106, 0.7898], ["O", 0.1769, 0.5927, 0.9586], ["O", 0.4174, 0.2942, 0.5683], ["O", 0.4383, 0.2013, 0.8475], ["O", 0.9133, 0.6256, 0.0772], ["Dy", 0.9881, 0.1714, 0.3537], ["Be", 0.3721, 0.7381, 0.2135], ["O", 0.5699, 0.9749, 0.9292], ["Dy", 0.3316, 0.5026, 0.5914], ["Dy", 0.2888, 0.4921, 0.1321], ["Be", 0.9781, 0.9913, 0.1492], ["O", 0.5366, 0.7595, 0.8128], ["O", 0.1755, 0.1805, 0.5512], ["Dy", 0.5849, 0.591, 0.7283], ["Dy", 0.2864, 0.2755, 0.4066], ["O", 0.6028, 0.3305, 0.4315], ["Dy", 0.7208, 0.9592, 0.0672], ["O", 0.2593, 0.6571, 0.4945], ["O", 0.3901, 0.3812, 0.2686], ["Dy", 0.2683, 0.8178, 0.5969], ["Dy", 0.7682, 0.9815, 0.3406], ["O", 0.747, 0.1549, 0.4305], ["O", 0.0405, 0.7859, 0.926], ["O", 0.1158, 0.5115, 0.2145], ["Dy", 0.0202, 0.8598, 0.3994], ["Dy", 0.5714, 0.1337, 0.4877], ["O", 0.8064, 0.3822, 0.004], ["O", 0.6313, 0.6956, 0.5504], ["Be", 0.5168, 0.372, 0.52], ["O", 0.6371, 0.0611, 0.6668], ["O", 0.6596, 0.609, 0.1539], ["O", 0.0368, 0.7219, 0.556], ["Dy", 0.8584, 0.7247, 0.879], ["Be", 0.5885, 0.8198, 0.9289], ["Dy", 0.5261, 0.8021, 0.3951], ["Be", 0.5748, 0.7209, 0.1605], ["Dy", 0.4082, 0.3907, 0.8733], ["Dy", 0.1213, 0.4267, 0.8787], ["O", 0.7641, 0.1321, 0.9769], ["O", 0.2398, 0.3766, 0.7355], ["O", 0.4759, 0.6627, 0.2662], ["Dy", 0.7634, 0.2342, 0.1422], ["Dy", 0.2652, 0.0092, 0.2981], ["O", 0.1976, 0.4207, 0.4816], ["O", 0.5972, 0.3981, 0.8369], ["Dy", 0.8129, 0.7089, 0.232], ["O", 0.8777, 0.3367, 0.2766], ["O", 0.958, 0.489, 0.5062], ["O", 0.8934, 0.0982, 0.2106], ["O", 0.2686, 0.3511, 0.008], ["Be", 0.1064, 0.6812, 0.8654], ["Dy", 0.1206, 0.9577, 0.8589], ["O", 0.5038, 0.7722, 0.0422], ["O", 0.0111, 0.7069, 0.29], ["O", 0.0345, 0.3151, 0.0216], ["Dy", 0.1022, 0.5774, 0.4079], ["O", 0.3807, 0.8678, 0.2487], ["O", 0.6077, 0.3528, 0.1558], ["Dy", 0.5629, 0.4872, 0.2884], ["Dy", 0.6218, 0.1525, 0.8334], ["O", 0.2895, 0.8784, 0.9361], ["O", 0.2312, 0.9954, 0.6902], ["O", 0.8328, 0.7978, 0.4064], ["O", 0.7177, 0.5551, 0.3894], ["O", 0.1664, 0.194, 0.2785]]}, "run_times": ["r²SCAN and HSE06 on the channel's crystal in our DFT code (8 atoms): 8 s on 16 vCPUs (Intel Xeon).", "melt, quench and vibrations of the glass with PET-MAD, 6 runs (108 atoms): 1,762 to 3,429 s each on 4 vCPUs (AMD EPYC).", "r²SCAN relaxation of the glass in our DFT code, 6 runs (108 atoms): 103 to 550 s each on 16 vCPUs (AMD EPYC, Intel Xeon).", "levels of the glass in our DFT code, once with HSE06 and twice with dielectric-dependent PBE0, 6 runs (108 atoms): 233 to 528 s each on 16 vCPUs (AMD EPYC, Intel Xeon).", "melt and quench of the insulator on the channel with PET-MAD, 10 runs (276 atoms): 1,282 to 4,456 s each on 16 vCPUs (AMD EPYC).", "r²SCAN relaxation of the stack in our DFT code, 10 runs (372 atoms): 182 to 696 s each on 16 vCPUs (AMD EPYC, Intel Xeon)."]}